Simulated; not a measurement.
{"title": "Diffusion of Mo through Ru, by vacancies", "series": ["Guests in Ru, on the host's site", "Mo in elemental metals, on the host's site"], "method": "Plane-wave PAW DFT in our DFT code, in a neutral periodic cell of the ideal crystal, of fixed size, at 0 K, with no zero-point energy or spin–orbit coupling. The learned potential PET-OMat-S 1.0 proposed starting structures, and gives none of the values. r²SCAN relaxed them with quicker settings: a 3×3×2 k-mesh, a smearing of 0.2 eV, coarser grids, larger cores for a host's late metals, and plane waves that fade out around 390 eV. r²SCAN's energies are single points at those structures, on a 6×6×5 mesh (interpolated from a coarser one) with that cutoff at 450 eV and a search for lower electronic and magnetic states, and are extrapolated from a smearing of 0.1 eV to none. PBEsol, RPBE and optB86b-vdW gave single points on the coarse mesh, with spin only where r²SCAN has moments and with those structures stretched to each one's own lattice, and take r²SCAN's correction for the mesh.", "search": "The potential found 8 forms and tried 32 paths between them. r²SCAN then made 9 relaxations, screened the saddles that could matter by single points, and made 14 climbing-image elastic bands, from bent starts. No saddle's vibrations were calculated. The search allows one vacancy, within 4.8 Å of the guest, and at most one host atom on a wrong site, so it leaves out clusters of vacancies. This is diffusion through the perfect lattice, while in a real film grain boundaries are often much faster.", "definitions": "The migration barrier is the highest saddle of the lowest path found on which the guest can travel without end, over the defect's lowest form. The pair has to travel as a whole, so the vacancy must also get round the guest, or leave it and come back. A binding energy is positive where the two attract. The activation energies are the highest saddle over the lone guest on its site, with and without the cost of making the vacancy, and hold at low temperature while few guests are paired. But where a vacancy costs less than the binding energy, most guests on these sites are paired in equilibrium, so the one with equilibrium vacancies counts from the pair, and equals the migration barrier. Clusters aren't allowed for. A guest that prefers another sort of site has to pay that difference too. A removed host atom joins the host. A relaxation volume is by how much the defect would swell the crystal at a fixed shape (which the bulk modulus also assumes), and directions are on the conventional cell's three axes.", "known_errors": "Against measurements, the main method's activation energies were 7% off on average (0.23 eV, and at worst 32% too low, for Pt in Pt) for self-diffusion in 9 metals, and 6% off on average (0.22 eV, and at worst 17% too high, for Al in Zr) for 14 solutes in Ni, W, Ti and Zr. Differences between guests in one host were off by 0.28 eV, which is 74% of their mean size, and 10 of the 11 over 0.3 eV had the right sign. That misses our mark for the differences. The barrier wasn't checked apart from the other terms. In tests, a final mesh 1.6 times as dense moved 9 barriers by 0.01 eV on average (0.4% of their size, and 0.03 eV at most), and 21 vacancies' formation energies by 0.03 eV on average (1.4% of their size, and 0.13 eV at most). Cells of twice the size moved 14 barriers by 0.09 eV on average (3.0% of their size, and 0.39 eV at most), and 12 vacancies' formation energies by 0.07 eV on average (2.3% of their size, and 0.29 eV at most). VASP in our DFT code's place moved 7 barriers by 0.01 eV on average (0.3% of their size, and 0.02 eV at most), and 4 vacancies' formation energies by 0.01 eV on average (0.3% of their size, and 0.02 eV at most). The search can miss a lower path or form. Of 53 routes that a test searched again, twice as hard and with other potentials, 4 ended with a saddle or a resting form over 0.1 eV lower, and 2 with one that much higher, by up to 23% of the barrier. Binding energies are less sure in proportion. The denser mesh moved 7 of them by 0.03 eV on average (9% of their size, and 0.06 eV at most), and the larger cells moved 10 by 0.04 eV (10%, and 0.14 eV at most).", "host": {"name": "Ru", "structure": "hexagonal close-packed", "space_group": "P6_3/mmc (194)", "r²SCAN lattice constants, Å": [2.704, 2.704, 4.263], "r²SCAN bulk modulus, GPa": 338, "supercell": "96 sites, at least 10.82 Å from their images"}, "values": {"migration barrier, eV": {"r²SCAN": 2.33, "PBEsol": 2.4, "RPBE": 2.13, "optB86b-vdW": 2.27}, "vacancy's formation energy, eV": {"r²SCAN": 2.82, "PBEsol": 3.04, "RPBE": 2.65, "optB86b-vdW": 2.93}, "activation energy with equilibrium vacancies, eV": {"r²SCAN": 5.13, "PBEsol": 5.43, "RPBE": 4.77, "optB86b-vdW": 5.18}, "binding energy of the lowest pair, eV": {"r²SCAN": 0.02, "PBEsol": 0.02, "RPBE": 0.01, "optB86b-vdW": 0.02}, "activation energy at a fixed concentration of vacancies, eV": {"r²SCAN": 2.31, "PBEsol": 2.38, "RPBE": 2.12, "optB86b-vdW": 2.25}, "r²SCAN binding energy of a pair 4.68 Å apart, partly with the quicker settings, eV": 0.0, "the path's highest hop that moves the guest": {"in which": "the guest moves 2.47 Å", "its top over the lowest pair, eV": {"r²SCAN": 1.59, "PBEsol": 1.64, "RPBE": 1.47, "optB86b-vdW": 1.56}}, "directions": "That barrier is for travel in all three dimensions.", "agreement": "r²SCAN, PBEsol, RPBE and optB86b-vdW put the migration barrier from 2.13 to 2.40 eV, a spread of 12% of r²SCAN's value."}, "rates": {"about": "Each is log₁₀ of a rate in s⁻¹, as ν exp(−E/kT) with that functional's energy. ν is 4.2 THz, the frequency in a sine-shaped well of the limiting hop's r²SCAN height, length and mass. That leaves out the entropy and the number of equivalent hops, which can add two or more decades, and an error of 0.1 eV is 0.75 decades at 400 °C.", "one pair's passages over the highest saddle": {"100 °C": {"r²SCAN": -18.9, "PBEsol": -19.8, "RPBE": -16.2, "optB86b-vdW": -18.0}, "400 °C": {"r²SCAN": -4.8, "PBEsol": -5.4, "RPBE": -3.4, "optB86b-vdW": -4.4}, "800 °C": {"r²SCAN": 1.7, "PBEsol": 1.3, "RPBE": 2.6, "optB86b-vdW": 2.0}}, "one guest atom's, with equilibrium vacancies": {"100 °C": {"r²SCAN": -56.6, "PBEsol": -60.7, "RPBE": -51.8, "optB86b-vdW": -57.3}, "400 °C": {"r²SCAN": -25.8, "PBEsol": -28.0, "RPBE": -23.1, "optB86b-vdW": -26.1}, "800 °C": {"r²SCAN": -11.5, "PBEsol": -12.9, "RPBE": -9.8, "optB86b-vdW": -11.7}}}, "the lowest form, in r²SCAN": {"form": "The guest is on a site of Ru, 0.09 Å from its centre. Empty site: Ru (2.6 Å from the guest).", "guest's nearest atoms' distances, Å": {"Ru": [2.62, 2.62, 2.64, 2.64, 2.68, 2.69, 2.69, 2.72, 2.72, 2.77, 2.77]}, "guest's Bader charge, e": 0.83, "guest's Bader volume, Å³": 13.3, "guest's moment, μB": 0.0, "relaxation volume, Å³": -2.4, "atoms around the guest (x y z from it, Å)": "Ru -1.41 -0.75 2.07; Ru -0.05 1.60 2.07; Ru 1.30 -2.29 -0.06; Ru 2.64 0.02 -0.06; Ru 1.31 -0.76 -2.21; Ru -0.05 1.58 -2.17; Ru -1.40 -0.75 -2.18; Ru -1.41 -2.33 -0.05; Ru 1.32 2.38 -0.05; Ru -2.77 0.04 -0.06; Ru -1.42 2.38 -0.06"}, "the highest saddle, in r²SCAN": {"on a hop in which": "an atom of Ru moves 2.57 Å", "that atom's nearest atoms' distances, Å": {"Ru": [2.44, 2.44, 2.45, 2.45, 2.96, 2.96, 2.97, 2.98]}, "guest's nearest atoms' distances, Å": {"Ru": [2.63, 2.64, 2.65, 2.66, 2.66, 2.67, 2.7, 2.71, 2.73, 2.74, 2.75]}, "guest's Bader charge, e": 0.84, "guest's Bader volume, Å³": 13.0, "guest's moment, μB": 0.0, "relaxation volume, Å³": 0.1, "atoms around the guest (x y z from it, Å)": "Ru 1.33 -0.77 -2.14; Ru 1.19 -0.80 2.22; Ru -0.05 1.58 -2.13; Ru -0.07 1.59 2.14; Ru -1.41 -0.77 -2.13; Ru 1.32 -2.32 0.02; Ru -1.46 -0.76 2.14; Ru 1.30 2.38 0.01; Ru -1.41 -2.34 0.00; Ru -2.74 0.01 0.00; Ru -1.42 2.35 0.00"}, "path": {"about": "Energies here are r²SCAN's with the quicker settings, over form A, which is the lowest with the final ones. These hops can be repeated without end, and each round advances the guest by 2.13 Å along [0 0 1] on average.", "forms": {"A": {"energy, eV": 0.0, "form": "The guest is on a site of Ru, 0.09 Å from its centre. Empty site: Ru (2.6 Å from the guest)."}, "B": {"energy, eV": 0.01, "form": "The guest is on a site of Ru, 0.0 Å from its centre. Empty site: Ru (4.6 Å from the guest)."}, "C": {"energy, eV": 0.06, "form": "The guest is on a site of Ru, 0.07 Å from its centre. Empty site: Ru (2.6 Å from the guest)."}}, "hops": [{"from": "A", "to": "B", "in which": "an atom of Ru moves 2.67 Å", "top, eV": 2.42}, {"from": "B", "to": "C", "in which": "an atom of Ru moves 2.57 Å", "top, eV": 2.48}, {"from": "C", "to": "B", "in which": "an atom of Ru moves 2.57 Å", "top, eV": 2.48}, {"from": "B", "to": "A", "in which": "an atom of Ru moves 2.67 Å", "top, eV": 2.42}, {"from": "A", "to": "A", "in which": "the guest moves 2.47 Å", "top, eV": 1.71}]}, "run_times": ["r²SCAN relaxation of the perfect supercell, in our DFT code (96 atoms): 94 s on 16 vCPUs (AMD EPYC).", "r²SCAN single points at the full cutoff, on the fine mesh with a search for lower electronic states, and on the coarse mesh, in our DFT code, 10 runs (95 to 96 atoms): 882 to 2,718 s each on 16 vCPUs (AMD EPYC, Intel Xeon).", "single points in PBEsol, RPBE, optB86b-vdW, in our DFT code, 4 runs (95 to 96 atoms): 179 to 3,742 s each on 8 vCPUs (AMD EPYC).", "relaxations of a reference crystal or molecule in each functional, in our DFT code, 4 runs (1 to 2 atoms): 5 to 13 s each on 8 vCPUs (AMD EPYC).", "a search for forms and paths with the learned potential PET-OMat-S 1.0, which only proposes structures (95 atoms): 203 s on 8 vCPUs (AMD EPYC).", "a stretch of the search for the lowest path, which is many r²SCAN relaxations and elastic bands, in our DFT code, 3 runs (95 atoms): 811 to 3,051 s each on 16 vCPUs (AMD EPYC, Intel Xeon).", "a search for single sites' forms with the learned potential PET-OMat-S 1.0, which only proposes structures, 2 runs (95 to 96 atoms): 46 to 113 s each on 4 vCPUs (AMD EPYC).", "r²SCAN relaxations of one site, in our DFT code, 2 runs (95 to 96 atoms): 80 to 270 s each on 8 vCPUs (AMD EPYC)."]}